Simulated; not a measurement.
{"series": "Sharp joins with Al8Mo3(010)", "what_changes": "the other conductor, and with it the match of the lattices", "about": "These values are gathered from the members' own records, and the series may have further members that aren't given here. A pair of members is compared in the methods that have both. The methods disagree on it if two put it in opposite orders, each by more than any stated margin, and it's otherwise too close to tell if one is within that margin. Signs are counted likewise. A percentage is null where the mean size is within the margin. Agreement between methods doesn't show that they're right.", "quantities": [{"quantity": "the specific resistance at 300 K, in fΩ m²", "methods_and_checks": ["Landauer transmission at zero bias between perfect leads, by plane-wave DFT, with every method on one structure. The value is 1/G − (1/G₁ + 1/G₂)/2, where G₁ and G₂ are the ballistic conductances of the two leads alone. This method missed its lab check. On sharp joins of 27 pairs of elemental metals, the main method differed from the resistances measured in cold, mostly sputtered multilayers by a factor of 1.8 on average, with 16 too high, and several off by over threefold. A magnet counted by a quarter of the sum of its two spins' resistances. Without the 4 pairs that mix most in those samples the mean factor was 1.6. Where two pairs' measurements differ by over 75%, it ordered them rightly 83% of the time. Through a layer of h-BN it was many orders of magnitude under the one measurement, whose transferred sheet may not have been in clean contact. We found no usable measurement for a conducting liner, a residue or a compound's join."], "members": [{"member": "Cu(111)", "note": "16:1 cells of Cu:Al8Mo3, with their closest rows 1° apart and strains of up to 2.9%. In r²SCAN, PBEsol and LAK: a crystal has few channels. Other forms, in r²SCAN: 29 (0.02 J/m² higher).", "r²SCAN": 28.4, "PBEsol": 25.4, "LAK": 31.8}, {"member": "Mo(110)", "note": "26:2 cells of Mo:Al8Mo3, with their closest rows 16° apart and strains of up to 1.5%. In r²SCAN, PBEsol and LAK: a crystal has few channels. ", "r²SCAN": 58.1, "PBEsol": 47.7, "LAK": 75.0}, {"member": "Ru(0001)", "note": "14:1 cells of Ru:Al8Mo3, with their closest rows 9° apart and strains of up to 2.4%. In r²SCAN, PBEsol and LAK: a crystal has few channels. In LAK: the program recommends a higher cutoff, though in four stacks with CoSi one that was 1.6 times as high changed PBEsol's resistance by under 0.3%.", "r²SCAN": 60.5, "PBEsol": 52.2, "LAK": 67.9}], "agreement": {"margin": 0.02, "all methods": {"on_each_member's_sign": {"agree": 3, "disagree": 0}, "on_each_pair's_order": {"agree": 2, "disagree": 1}}, "PBEsol against r²SCAN": {"on_each_member's_sign": {"agree": 3, "disagree": 0}, "on_each_pair's_order": {"agree": 3, "disagree": 0}, "mean_difference": -7.23, "mean_absolute_difference_as_percent_of_the_mean_size": 14.8, "mean_absolute_difference_in_changes_between_members_as_percent_of_their_mean_size": 23.1}, "LAK against r²SCAN": {"on_each_member's_sign": {"agree": 3, "disagree": 0}, "on_each_pair's_order": {"agree": 2, "disagree": 1}, "mean_difference": 9.23, "mean_absolute_difference_as_percent_of_the_mean_size": 18.8, "mean_absolute_difference_in_changes_between_members_as_percent_of_their_mean_size": 42.1}}}, {"quantity": "the work of adhesion (the least, where several interfaces were parted), in J/m²", "methods_and_checks": ["Plane-wave DFT, at 0 K, with the other methods as single points. Works of adhesion missed our lab check, on 12 similar pairs, nearly all with Cu. Clean cells at 0 K differed from the measurements, most of which were made hot, by 99% of their size on average (10 too high)."], "members": [{"member": "Cu(111)", "note": "16:1 cells of Cu:Al8Mo3, with their closest rows 1° apart and strains of up to 2.9%.", "r²SCAN": 2.99, "PBEsol": 3.17, "RPBE": 2.39}, {"member": "Mo(110)", "note": "26:2 cells of Mo:Al8Mo3, with their closest rows 16° apart and strains of up to 1.5%.", "r²SCAN": 3.81, "PBEsol": 4.0, "RPBE": 3.31}, {"member": "Ru(0001)", "note": "14:1 cells of Ru:Al8Mo3, with their closest rows 9° apart and strains of up to 2.4%.", "r²SCAN": 4.14, "PBEsol": 4.35, "RPBE": 3.54}], "agreement": {"margin": 0.05, "all methods": {"on_each_member's_sign": {"agree": 3, "disagree": 0}, "on_each_pair's_order": {"agree": 3, "disagree": 0}}, "PBEsol against r²SCAN": {"on_each_member's_sign": {"agree": 3, "disagree": 0}, "on_each_pair's_order": {"agree": 3, "disagree": 0}, "mean_difference": 0.193, "mean_absolute_difference_as_percent_of_the_mean_size": 5.3, "mean_absolute_difference_in_changes_between_members_as_percent_of_their_mean_size": 2.6}, "RPBE against r²SCAN": {"on_each_member's_sign": {"agree": 3, "disagree": 0}, "on_each_pair's_order": {"agree": 3, "disagree": 0}, "mean_difference": -0.567, "mean_absolute_difference_as_percent_of_the_mean_size": 15.5, "mean_absolute_difference_in_changes_between_members_as_percent_of_their_mean_size": 8.7}}}]}